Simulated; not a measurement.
{"formula": "SrAsS3", "space_group": "P1", "property": "refractive index and optical absorption", "method": {"name": "r²SCAN+rVV10 by independent particles, moved to HSE06's gap, without excitons, local fields, phonons or spin–orbit coupling", "program": "dft", "known_error": "In our tests on 54 crystals with direct gaps over 1.2 eV, it missed the refractive index measured below the gap by 3% on average, while Abbe numbers were about a quarter too high, and absorption near the edge was often only half the measured."}, "notes": ["Local fields, which are strong in a molecule or a molecular ion, would lower the index most along its bonds, and can halve the birefringence.", "The onsets share the error of HSE06's gap. In our tests on 150 semiconductors to which it gave 1 to 4 eV, HSE06 missed the measured gap by 0.3 eV on average, and was up to about 1 eV too narrow in ionic ones.", "Coordinates of k are in the reciprocal axes of the conventional cell.", "The remaining notes are on the crystal's structure and ground state.", "The gap in r²SCAN+rVV10 is typically 20 to 30% too narrow, by our tests."], "structure": {"cell": {"a": 5.313, "b": 6.958, "c": 8.044, "alpha": 78.35, "beta": 87.35, "gamma": 70.89}, "sites": [["Sr", "1a", 0, 0, 0], ["Sr", "1a", 0.2283, 0.3396, 0.3393], ["As", "1a", 0.0034, 0.7975, 0.4621], ["As", "1a", 0.1028, 0.485, 0.857], ["S", "1a", 0.2461, 0.7445, 0.7213], ["S", "1a", 0.3553, 0.7338, 0.2993], ["S", "1a", 0.4094, 0.2258, 0.0071], ["S", "1a", 0.8179, 0.1335, 0.3674], ["S", "1a", 0.8229, 0.6128, 0.0414], ["S", "1a", 0.9489, 0.3487, 0.6848]], "relaxed_in": "r²SCAN+rVV10", "starting_structure": "a calculated one from the Alexandria database"}, "values": {"refractive_index_at_long_wavelengths": 2.27, "electronic_permittivity": 5.13, "refractive_index_at_589_nm": 2.42, "refractive_index_at_589_nm_by_polarisation": {"at 22° from a": 2.28, "at 41° from b": 2.46, "nearly perpendicular to the ab plane": 2.52}, "birefringence_at_long_wavelengths": 0.187, "birefringence_at_589_nm": 0.243, "abbe_number": null, "onset_of_direct_absorption_at_1_per_μm_eV": 2.64, "onset_above_band_gap_eV": 0.11, "onset_of_direct_absorption_at_10_per_μm_eV": 3.17, "direct_absorption_at_589_nm_per_μm": 0, "efficiency_of_an_ideal_solar_cell_0.5_μm_thick_by_direct_absorption_percent": 9.3}, "ground_state": {"method": "r²SCAN+rVV10", "program": "dft", "energy_above_hull_meV_per_atom": 102, "magnetic_order": "none"}, "notes_on_the_results": {"notes": ["Every transition is moved up by 0.67 eV, which makes the least direct gap 2.61 eV, as in HSE06. The band gap in HSE06 is 2.53 eV, and without phonons nothing is absorbed between the two.", "The transition across r²SCAN+rVV10's least direct gap, at a point near k = (0.11, 0.06, −0.09), is weak: its Kane energy 2|p|²/m is 0.14 eV, as a mean over polarisations. The first transition at that point whose mean Kane energy is 1 eV or more lies 2.80 eV higher.", "Some polarisation reaches 1 per μm at 2.61 eV, and at 2.74 eV all of them do, a spread of 0.13 eV. The first polarisation lies at 37° from a and the last at 36° from a, 73° apart.", "Up to 10 eV, the mean ε₂, smoothed by 0.1 eV, has a peak of 7.9 at 7.8 eV.", "The mean index rises by 0.1818 from 656 to 486 nm, for an Abbe number of 7.8, which doesn't count, since the crystal absorbs at or near those wavelengths.", "Sunlight (AM1.5G) offers 5.8 mA/cm² above the band gap of 2.53 eV, of which a film 500 nm thick on a mirror, with no reflection at its front, absorbs 4.5 by direct transitions. With only the radiative loss of a perfect absorber with that gap, a film's efficiency would be 9.3%.", "The remaining notes are on the crystal's structure and ground state.", "The crystal lies 102 meV per atom above another structure of this formula, one built by analogy with a form of SrPS₃, in space group P2_1/c."]}, "run_times": {"this_property": ["HSE06 single point with band energies (10 atoms, 40 k-points, bands at 7 k-points): 29 s on 16 vCPUs (AMD EPYC).", "r²SCAN+rVV10 single point with independent-particle optics (10 atoms, 72 k-points, 36-point k-mesh for the optics, 103 bands, k·p interpolation between the k-points): 89 s on 4 vCPUs (AMD EPYC).", "r²SCAN+rVV10 single point with independent-particle optics (10 atoms, 72 k-points, 1 k-point for the optics, 29 empty bands): 58 s on 4 vCPUs (AMD EPYC).", "Together these used 18 vCPU-minutes."]}}